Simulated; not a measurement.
{"formula": "WMoO6", "space_group": "Amm2", "property": "point defect", "of": {"defect": "interstitial H"}, "method": {"name": "r²SCAN supercell at one k-point, searched from several starting structures in PBEsol, corrected for its size, and set against HSE06's band edges", "program": "VASP 6.6.1, with our DFT code for the band edges and the permittivity, and pydefect 0.10.1 for the correction", "known_error": "Hydrogen's levels were 0.07 eV from measured ones on average in eight semiconductors; formation energies were 0.5 eV off for Schottky and Frenkel pairs, nearly all in halides, and a like calculation of neutral oxygen vacancies was 0.8 eV off."}, "notes": ["Charges from +1 to −1 were calculated, in a supercell of 64 atoms whose images lie 10.7 Å apart. There, at one mean-value k-point, away from Γ, VASP relaxed nine defect structures with PBEsol, and then, with r²SCAN, the best at each charge that the defect held. A relaxation stops, often at its first step in the second functional, once it is predicted to gain under 4 meV more in the first or 8 meV in the second, and that gain is counted. One that runs out of steps may have up to 50 meV left. The size correction (after Kumagai and Oba) uses a static permittivity of 9 to 176 by axis.", "Only its likeliest places were calculated, so a lower one may have been missed. Only the nearest neighbours are listed, so longer bonds may be left out. In such a compound of Mo and W, HSE06's gap may be too wide as well as too narrow, and the levels' depths err with it. The edges' error also passes into the formation energies of charged states, and of those with a shallow or localised carrier.", "The remaining notes are on the crystal's structure and ground state.", "The gap in r²SCAN is typically 20 to 30% too narrow, by our tests."], "caution": "Some of these results are doubtful; see the notes after them.", "structure": {"cell": {"a": 7.364, "b": 5.512, "c": 5.559}, "sites": [["W", "2a", 0, 0, 0], ["Mo", "2b", 0.5, 0, 0.1482], ["O", "4c", 0.2509, 0, 0.0693], ["O", "4d", 0, 0.2455, 0.7965], ["O", "4e", 0.5, 0.2443, 0.3425]], "relaxed_in": "r²SCAN", "starting_structure": "a calculated one from the Materials Project"}, "values": {"host_band_gap_eV": 2.73, "stable_charges": [1, 0], "transition_levels": [{"charges": "+1/0", "above_valence_band_eV": 2.72, "below_conduction_band_eV": 0.01, "kind": "shallow donor"}], "formation_energy_with_fermi_level_at_valence_band_top_eV": {"+1": -1.96, "0": 0.76}, "formation_energy_with_fermi_level_in_mid_gap_eV": -0.6, "growth_for_these_energies": {"favours_the_defect": "most", "chemical_potentials_from_elements_at_0_K_eV": {"H": -0.96}, "in_equilibrium_with": ["the phases into which the crystal would decompose, in its place", "solid WO₃ from the Materials Project", "solid Mo₉O₂₆ from the Materials Project", "solid MoO₃·2H₂O from the Materials Project"]}}, "ground_state": {"method": "r²SCAN", "program": "our DFT code", "energy_above_hull_meV_per_atom": 7, "magnetic_order": "none"}, "notes_on_the_results": {"notes": ["Aligned by the mean electrostatic potential, HSE06's valence-band top lies 0.66 eV below r²SCAN's, and its conduction-band bottom 0.28 eV above r²SCAN's, whose gap is 1.79 eV with the supercell's settings. These values leave out spin–orbit coupling, which narrows the ground state's gap by 0.07 eV. Unless it is said below, a deep level stays put while those edges move, so its depth changes by that edge's shift.", "The level (+1/0) is shallow: no deeper state of its electron was found by a search that began in PBEsol, and a hydrogen-like model with a calculated band mass of 0.49 free-electron masses binds it by under 0.01 eV.", "At a charge of +1, it has 1 O at 0.98 Å.", "These energies put the crystal 7 meV per atom above its competing phases of other formulas, which is within the functional's error, so it is taken as level with them, which narrows the chemical potentials' range or fixes them. From H₂ gas at 1000 K and 1 bar, whatever else that would form, H⁺ costs −2.22 eV with the Fermi level at the valence-band top.", "H₂ and O₂ are taken as no richer than at 1000 K and 1 bar, and all else is at 0 K. Steam and hydrogen's other gaseous compounds are counted only as solids at 0 K, so in a crystal that hydrogen reduces easily the true formation energy is higher. With the Fermi level less than 1.96 eV above the valence-band top its energy is below zero, so it would form until it had pushed the Fermi level back.", "Another form of this crystal is 4 meV per atom lower, so this one may be unstable to a distortion that this supercell can't hold."]}, "run_times": {"this_property": ["Our DFT code, r²SCAN single point (8 atoms, 72 k-points): 5 s on 4 vCPUs (AMD EPYC).", "Our DFT code, HSE06 single point with band energies (8 atoms, 72 k-points, bands at 2 k-points): 24 s on 16 vCPUs (AMD EPYC).", "Our DFT code, r²SCAN single point with band energies (8 atoms, 200 k-points, bands at 4 k-points): 11 s on 4 vCPUs (AMD EPYC).", "Our DFT code, r²SCAN DFPT Γ-point phonons, permittivity and Born charges with their ground state (8 atoms, 128 k-points, further k-points of its own for the field's response): 18 s on 16 vCPUs (AMD EPYC).", "Our DFT code, r²SCAN DFPT Γ-point phonons with their ground state (8 atoms, 512 k-points): 22 s on 16 vCPUs (AMD EPYC).", "pydefect, finite-size charge corrections, 11 runs: 3 to 4 s each on 4 vCPUs (AMD EPYC), summing to 35 s.", "Its runs, timed or not, include those on the perfect crystal, and any on an element, but not those behind its hull of competing phases."]}}